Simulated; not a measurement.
{"formula": "Bi3P", "space_group": "R3m", "property": "one free layer's structure and bands, and the energy to peel it off the crystal", "method": {"name": "r²SCAN+rVV10", "program": "dft", "known_error": "In our tests its exfoliation energies lay within the wide scatter of measurements for three crystals and 35% under the one measurement for a fourth, and of gapless layers only graphene has been compared, whose work function it put 0.3 eV too low."}, "notes": ["Energies are for each Å² that the layer has in the crystal.", "The layer is polar, so its work functions are for its lower face and then its upper one, by the heights in its structure.", "The layer's values leave out spin–orbit coupling.", "The layer was relaxed with about 14 Å of vacuum between its images, keeping its symmetry, and wasn't tested for distortions or unstable vibrations. Its cell is converged to about 0.3% by its stress, with any steps made between relaxations in fixed cells.", "The space group and the ground state are the bulk crystal's, as are the sizes of the errors in the later notes, though their warnings about the method hold for the layer too."], "caution": "Some of these results are doubtful; see the notes after them.", "values": {"exfoliation_energy_meV_per_Å2": 35.7, "exfoliation_energy_meV_per_atom": 142, "layer_band_gap_eV": 0.0, "layer_work_function_eV": [3.6, 4.01], "layer_step_in_vacuum_level_eV": 0.41, "layer_magnetic_order": "none", "layer_thickness_between_outermost_nuclei_Å": 5.31, "layer_strain_when_freed_percent": -3.0, "layer_spacing_in_the_crystal_Å": 7.65, "shortest_contact_between_layers_Å": 3.55}, "structure": {"free_layer": {"layer_group_in_its_standard_setting": "p3m1", "cell": {"a": 4.154, "b": 4.154, "gamma": 120.0}, "columns": ["element", "x", "y", "height_Å"], "atoms": [["Bi", 0.0, 0.0, -2.655], ["Bi", 0.3333, 0.6667, 0.871], ["Bi", 0.0, 0.0, 2.655], ["P", 0.6667, 0.3333, -1.315]], "relaxed_in": "r²SCAN+rVV10"}, "bulk_crystal": {"cell": {"a": 4.281, "c": 22.954}, "sites": [["Bi", "3a", 0, 0, 0], ["Bi", "3a", 0, 0, 0.2225], ["Bi", "3a", 0, 0, 0.4802], ["P", "3a", 0, 0, 0.7225]], "relaxed_in": "r²SCAN+rVV10", "starting_structure": "a guess, made by putting other elements into another crystal's structure, and relaxing or resizing it with learned potentials"}}, "ground_state": {"method": "r²SCAN+rVV10", "program": "dft", "energy_above_hull_meV_per_atom": 99, "magnetic_order": "none"}, "notes_on_the_results": {"notes": ["The layer's bands touch or nearly do, so in this method any gap is under 0.05 eV.", "The shortest contact between the crystal's layers is Bi–Bi, which may be partly a chemical bond, unlike those in the van der Waals crystals of our tests."]}, "run_times": {"this_property": ["r²SCAN+rVV10 single point, 7 runs (4 atoms): from 8 s (169 k-points, cell with vacuum) to 40 s (1,521 k-points) on 4 vCPUs (AMD EPYC), summing to 3.2 min.", "r²SCAN+rVV10 single point (4 atoms, 1,521 k-points): 20 s on 16 vCPUs (AMD EPYC).", "r²SCAN+rVV10 relaxation in a fixed cell, 4 runs (4 atoms, 169 k-points, cell with vacuum): from 11 s (6 steps) to 16 s (5 steps) on 4 vCPUs (AMD EPYC), summing to 55 s.", "r²SCAN+rVV10 single point with band energies, 2 runs (4 atoms, 169 k-points, cell with vacuum): 8 s (bands at 116 k-points) and 15 s (bands at 309 k-points) on 16 vCPUs (AMD EPYC).", "r²SCAN+rVV10 single point with band energies (4 atoms, 169 k-points, bands at 30 k-points, cell with vacuum): 11 s on 4 vCPUs (AMD EPYC).", "Together these used 29 vCPU-minutes."]}}